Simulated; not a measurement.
{"formula": "Nb3Fe8Cu", "space_group": "R3m", "property": "band gap", "method": {"name": "HSE06, without phonons or spin–orbit coupling", "program": "dft", "known_error": "In our tests HSE06 closed several narrow gaps, of up to 0.3 eV, and an optical one of 0.75 eV. A zero can also be false where the real crystal has a lower symmetry."}, "notes": ["The remaining notes are on the crystal's structure and ground state.", "r²SCAN puts the magnetic metals Cr, Fe and Co too low in energy beside many of their compounds, so one that has been made can seem unstable, most of all where that element is among its competing phases.", "r²SCAN can give a metal moments that are too large, or that the real one lacks, and can choose the wrong order."], "values": {"band_gap_eV": 0.0}, "structure": {"cell": {"a": 4.811, "c": 23.656}, "sites": [["Nb", "3a", 0, 0, 0], ["Nb", "3a", 0, 0, 0.1271], ["Nb", "3a", 0, 0, 0.5073], ["Fe", "3a", 0, 0, 0.3149], ["Fe", "3a", 0, 0, 0.8146], ["Fe", "9b", 0.1663, 0.8337, 0.3976], ["Fe", "9b", 0.1673, 0.8327, 0.8988], ["Cu", "3a", 0, 0, 0.6281]], "relaxed_in": "r²SCAN", "starting_structure": "a calculated one from the Alexandria database"}, "ground_state": {"method": "r²SCAN", "program": "dft", "energy_above_hull_meV_per_atom": 54, "band_gap_eV": 0.0, "magnetic_order": "ferrimagnetic"}, "notes_on_the_results": {"notes": ["Neither spin has a gap at the Fermi level in HSE06."]}, "run_times": {"this_property": ["HSE06 single point with band energies (12 atoms, 108 k-points, bands at 7 k-points, spin-polarised): 2.7 min on 16 vCPUs (AMD EPYC).", "HSE06 single point (12 atoms, 108 k-points, spin-polarised): 71 s on 16 vCPUs (AMD EPYC).", "Together these used 62 vCPU-minutes."]}}